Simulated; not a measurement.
{"formula": "Y2Ag2Zn3", "space_group": "C2/m", "property": "Bader charges", "method": {"name": "r²SCAN, with Bader's analysis of the density", "program": "our DFT code", "known_error": "In our tests on over 100 crystals, our DFT code's and VASP's mean charges of an element differed by 0.01 e in the median, and by about 0.3 e at most, in perchlorates, where our DFT code's match a calculation with all the electrons."}, "notes": ["Sites are numbered by element in the order of the structure's list, and are given only where an element's atoms differ by 0.05 e or more.", "A Bader charge is not an oxidation state: in a salt it's usually smaller, and in an alloy it also counts how the atoms share the space.", "Our own script averages the atoms' charges, and gives any maximum of the density on a bond between two like atoms of a non-metal or metalloid to those atoms.", "Electrons between the atoms, as in an electride, count as an atom's unless the density has a maximum there."], "structure": {"cell": {"a": 9.928, "b": 4.545, "c": 6.588, "beta": 111.38}, "sites": [["Y", "4i", 0.3496, 0, 0.2377], ["Ag", "4i", 0.3532, 0, 0.7677], ["Zn", "2a", 0, 0, 0], ["Zn", "4i", 0.0942, 0, 0.4167]], "relaxed_in": "r²SCAN", "starting_structure": "a calculated one from the Alexandria database"}, "values": {"mean_charges_e": {"Y": 1.62, "Ag": -1.06, "Zn": -0.37}, "charges_of_unlike_sites_e": {"Zn1": -0.33, "Zn2": -0.4}, "mean_basin_volumes_Å3": {"Y": 16.8, "Ag": 24.6, "Zn": 18.6}}, "ground_state": {"method": "r²SCAN", "program": "our DFT code", "energy_above_hull_meV_per_atom": 58, "magnetic_order": "none"}, "run_times": {"this_property": ["Our DFT code, r²SCAN single point with Bader charges (7 atoms, 672 k-points): 12 s on 16 vCPUs (AMD EPYC)."]}}